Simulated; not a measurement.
{"case": "Se in place of Ge or Si at the interface of Si on Si₀.₇₅Ge₀.₂₅(001)", "method": "The results below are calculated by density functional theory, and not measured. Each follows the name of its functional. The learned potential PET-MAD relaxed 247 starting structures. From its lowest and displacements of the best, r²SCAN in our DFT code (PAW, 500 eV, Gaussian smearing of 0.1 eV) relaxed 23 to 0.02 eV/Å on a shifted 3×3 k-mesh, and gave the listed sites' values on 7×7. The cell keeps the clean superlattice's size. HSE06, also in our DFT code, ran on the whole cell at r²SCAN's structures. Its value is its difference from r²SCAN on 3×3, added to r²SCAN's. Taking that on 2×2 instead moves the energies and shifts that are given by up to 0.01 eV. Band edges are the bulk crystal's in the same functional, placed in the cell by the potential at its atoms. For the lower density, only each region's lowest site, and any undistorted rival of a distorted one, were relaxed again by r²SCAN in a wider cell, with spin where they had it and values on 4×4. The meshes leave a change of under about 0.03 eV between the densities unresolved. A site has spin only where a moment is given. Nothing has spin–orbit coupling.", "check_against_measurements": "Eight partition energies, of B, P and As between Si or Ge and SiGe and of Be and Zn at junctions on GaAs and InP, were compared with values worked out from measured concentrations, after scaling to the measured alloy where that differed. r²SCAN had the preferred side right in all eight and missed them by 0.05 eV (root mean square), and HSE06 by 0.07 eV, against 0.12 eV for guessing no preference. Arsenic was tested only against Ge, and the values on Si are means over two ordered alloys, of which that with 25% Ge gave P no preference. No measurement tested the segregation energies to the interface itself, the shifts, the offsets, any interstitial, any other dopant or host, or any other sort of junction.", "numerical_checks": "In 13 cases at such junctions, r²SCAN single points in VASP came within 0.02 eV of our DFT code's for one segregation energy each and any shift, and a finer k-mesh moved those by up to 0.02 eV. A longer search found no lower site for that energy. In eight more, with Li, Na, Cu, Br, Tl, Pb, Sc and Cd, r²SCAN in VASP came within 0.03 eV.", "limits": "This is one ordered interface at 0 K, with one dopant atom in each cell. It has no steps, dislocations, vacancies, clusters or second phases, which can dominate a real sample, and nothing tests whether so much of the dopant would dissolve.", "interface": "Calculated figures here are r²SCAN's, unless another method is named. The cell is a coherent (001) superlattice of 27 Å of Si₀.₇₅Ge₀.₂₅ and 27 Å of Si, in the diamond structure, at r²SCAN's lattice constant of Si₀.₇₅Ge₀.₂₅ (a = 5.495 Å). The Si is stretched by 0.9% in the plane. The Si₀.₇₅Ge₀.₂₅ is an ordered stand-in for the random alloy, in which every atom has one Ge and three Si neighbours. Its planes come in pairs, alternately of pure Si and half Ge, and it ends at both faces in one plane of pure Si. The atoms and the period were relaxed in r²SCAN from the ideal lattice's sites. No intermixed or stepped interface was tried, and there are no dislocations.", "definitions": "The segregation energy is that of the cell with Se on the lowest site found at the interface, less that with it on the lowest found in one side's interior, both in place of Ge or Si. It is negative where the dopant prefers the interface, which reaches from about 3.7 Å under the boundary to 2.7 Å over it. The boundary is the height at which Si₀.₇₅Ge₀.₂₅, below, meets Si. The energies in sites count from that lowest site at the interface. Every cell is neutral and has one dopant, so in an interior too the dopants form a sheet. Its carriers can pass to the other side, 1 to 2 nm away, so that reference isn't a bulk crystal's at a set Fermi level. The shift is the rise that the dopant gives to the bands of Si against those of Si₀.₇₅Ge₀.₂₅, from the electrostatic potential at each side's deep atoms, followed along its slope to the boundary. Only one of the cell's two interfaces is doped. An offset is the edge of Si less that of Si₀.₇₅Ge₀.₂₅. Se was also tried as an interstitial, with DFT only where the potential put that near the lowest. Sites that replace different atoms are compared at the chemical potentials that the crystals Si₃Ge and Si set.", "warnings": ["The alloy is one ordered arrangement. In r²SCAN two such alloys on Si departed from a steady trend with Ge by about 0.1 eV in the conduction offset and 0.06 eV in donors' energies, so smaller values needn't have a random alloy's sign.", "Some of these results are doubtful; see the notes after them."], "dopant_density_in_1e14_per_cm2": 1.66, "segregation_energy_eV": {"from the interior of Si₀.₇₅Ge₀.₂₅": {"r2SCAN": 0.0, "HSE06": 0.0}, "from the interior of Si": {"r2SCAN": -0.04, "HSE06": -0.04}}, "band_offset_shift_eV": {"r2SCAN": null, "HSE06": null}, "lowest_site_at_the_interface": {"relaxed_in": "r2SCAN", "place": "the second atomic layer of Si₀.₇₅Ge₀.₂₅", "sort": "in place of Ge", "height_over_the_boundary_A": -2.0, "neighbours": "3 Si at 2.54 Å and 1 Ge at 2.68 Å", "replaces_atom": 73}, "partition_energy_eV": {"inside Si less inside Si₀.₇₅Ge₀.₂₅": {"r2SCAN": 0.04, "HSE06": 0.04}}, "band_offsets_eV": {"r2SCAN": {"clean": {"valence": -0.06, "conduction": -0.06}}, "HSE06": {"clean": {"valence": -0.09, "conduction": -0.06}}}, "at_a_lower_density_in_r2SCAN": {"dopant_density_in_1e14_per_cm2": 0.83, "segregation_energy_eV": {"from the interior of Si₀.₇₅Ge₀.₂₅": 0.01, "from the interior of Si": -0.05}, "band_offset_shift_eV": null, "neighbours_at_the_interface": "3 Si at 2.53 to 2.54 Å and 1 Ge at 2.66 Å"}, "sites": [{"relaxed_in": "r2SCAN", "place": "the interior of Si₀.₇₅Ge₀.₂₅", "sort": "in place of Si", "height_over_the_boundary_A": -15.8, "neighbours": "3 Si at 2.52 to 2.56 Å and 1 Ge at 2.68 Å", "replaces_atom": 33, "counts_as_the_interface": false, "energy_eV": {"r2SCAN": 0.09}}, {"relaxed_in": "r2SCAN", "place": "the interior of Si₀.₇₅Ge₀.₂₅", "sort": "in place of Ge", "height_over_the_boundary_A": -14.5, "neighbours": "3 Si at 2.54 to 2.55 Å and 1 Ge at 2.67 Å", "replaces_atom": 37, "counts_as_the_interface": false, "energy_eV": {"r2SCAN": 0.0, "HSE06": 0.0}}, {"relaxed_in": "r2SCAN", "place": "the sixth atomic layer of Si₀.₇₅Ge₀.₂₅", "sort": "in place of Ge", "height_over_the_boundary_A": -7.5, "neighbours": "3 Si at 2.54 to 2.55 Å and 1 Ge at 2.68 Å", "replaces_atom": 57, "counts_as_the_interface": false, "energy_eV": {"r2SCAN": 0.0}}, {"relaxed_in": "r2SCAN", "place": "the third atomic layer of Si₀.₇₅Ge₀.₂₅", "sort": "in place of Ge", "height_over_the_boundary_A": -3.5, "neighbours": "3 Si at 2.54 to 2.55 Å and 1 Ge at 2.69 Å", "replaces_atom": 69, "counts_as_the_interface": true, "energy_eV": {"r2SCAN": 0.0, "HSE06": 0.0}, "band_offset_shift_eV": {"r2SCAN": null, "HSE06": null}}, {"relaxed_in": "r2SCAN", "place": "the second atomic layer of Si₀.₇₅Ge₀.₂₅", "sort": "in place of Ge", "height_over_the_boundary_A": -2.0, "neighbours": "3 Si at 2.54 Å and 1 Ge at 2.68 Å", "replaces_atom": 73, "counts_as_the_interface": true, "energy_eV": {"r2SCAN": 0.0, "HSE06": 0.0}, "band_offset_shift_eV": {"r2SCAN": null, "HSE06": null}}, {"relaxed_in": "r2SCAN", "place": "the first atomic layer of Si₀.₇₅Ge₀.₂₅", "sort": "in place of Si", "height_over_the_boundary_A": -0.7, "neighbours": "3 Si at 2.54 to 2.55 Å and 1 Ge at 2.67 Å", "replaces_atom": 77, "counts_as_the_interface": true, "energy_eV": {"r2SCAN": 0.05}, "band_offset_shift_eV": {"r2SCAN": null}}, {"relaxed_in": "r2SCAN", "place": "the second atomic layer of Si", "sort": "in place of Si", "height_over_the_boundary_A": 2.0, "neighbours": "4 Si at 2.55 to 2.57 Å", "replaces_atom": 85, "counts_as_the_interface": true, "energy_eV": {"r2SCAN": 0.04}, "band_offset_shift_eV": {"r2SCAN": null}}, {"relaxed_in": "r2SCAN", "place": "the interior of Si", "sort": "in place of Si", "height_over_the_boundary_A": 12.8, "neighbours": "4 Si at 2.56 to 2.57 Å", "replaces_atom": 117, "counts_as_the_interface": false, "energy_eV": {"r2SCAN": 0.04, "HSE06": 0.04}}], "change_in_an_electrons_potential_energy": {"about": "In r²SCAN, with the dopant on that lowest site: the median over the other atoms in slices of 4 Å, against the deep atoms of Si₀.₇₅Ge₀.₂₅.", "height_over_the_boundary_A": [-25, -22, -19, -14, -10, -6, -2, 2, 6, 10, 14, 18, 22, 26], "eV": [0.06, 0.05, 0.04, 0.01, -0.04, -0.15, -0.26, -0.13, -0.02, 0.03, 0.05, 0.06, 0.07, 0.06]}, "why_null": ["For r²SCAN's shift, HSE06's shift, the lower density's shift and a shift in sites: the doped cell has a partly filled band or bent bands, so that the shift depends on where it's read."], "structures": {"about": "Cartesian positions in Å, both relaxed in r²SCAN. The doped one has the lowest site at the interface, and began from PET-MAD's relaxed structure. Atoms count from 1.", "cell": [[7.7711, 0.0, 0.0], [0.0, 7.7711, 0.0], [0.0, 0.0, 54.504]], "boundary_z": 27.49, "clean": ["Si 3.889 1.916 0.688", "Si 0.004 5.802 0.689", "Si 3.889 5.855 0.688", "Si 0.003 1.969 0.688", "Ge -0.028 0.000 2.053", "Ge 3.858 3.886 2.053", "Si 3.914 0.000 2.068", "Si 0.029 3.886 2.067", "Ge 1.962 0.000 3.456", "Ge 5.848 3.885 3.457", "Si 5.813 0.000 3.469", "Si 1.928 3.885 3.469", "Si 1.944 1.959 4.836", "Si 5.830 5.844 4.836", "Si 1.944 5.811 4.836", "Si 5.830 1.926 4.836", "Si 3.887 1.922 6.182", "Si 0.001 5.807 6.182", "Si 3.887 5.848 6.182", "Si 0.001 1.963 6.182", "Ge -0.022 -0.001 7.554", "Ge 3.863 3.885 7.553", "Si 3.906 0.000 7.556", "Si 0.021 3.885 7.557", "Ge 1.964 0.000 8.957", "Ge 5.849 3.885 8.956", "Si 5.809 -0.001 8.958", "Si 1.924 3.885 8.958", "Si 1.942 1.961 10.330", "Si 5.828 5.847 10.330", "Si 1.942 5.809 10.330", "Si 5.828 1.923 10.330", "Si 3.885 1.923 11.676", "Si -0.001 5.808 11.676", "Si 3.885 5.848 11.676", "Si -0.001 1.962 11.676", "Ge -0.023 -0.001 13.049", "Ge 3.862 3.885 13.049", "Si 3.903 0.000 13.050", "Si 0.018 3.885 13.050", "Ge 1.962 0.001 14.452", "Ge 5.848 3.886 14.452", "Si 5.807 0.000 14.451", "Si 1.921 3.886 14.451", "Si 1.941 1.963 15.825", "Si 5.825 5.848 15.825", "Si 1.940 5.809 15.825", "Si 5.826 1.924 15.824", "Si 3.883 1.924 17.171", "Si -0.003 5.810 17.170", "Si 3.883 5.848 17.171", "Si -0.003 1.963 17.170", "Ge -0.023 0.000 18.544", "Ge 3.862 3.886 18.544", "Si 3.902 0.001 18.543", "Si 0.016 3.886 18.543", "Ge 1.963 0.001 19.948", "Ge 5.847 3.886 19.947", "Si 5.805 0.001 19.944", "Si 1.919 3.886 19.944", "Si 1.940 1.965 21.319", "Si 5.826 5.849 21.319", "Si 1.940 5.808 21.319", "Si 5.825 1.923 21.319", "Si 3.882 1.927 22.665", "Si -0.003 5.813 22.665", "Si 3.882 5.846 22.665", "Si -0.003 1.960 22.665", "Ge -0.020 0.001 24.044", "Ge 3.865 3.887 24.044", "Si 3.900 0.001 24.032", "Si 0.014 3.886 24.032", "Ge 1.969 0.000 25.447", "Ge 5.855 3.885 25.448", "Si 5.799 0.000 25.433", "Si 1.913 3.886 25.433", "Si 1.939 1.969 26.813", "Si 5.825 5.856 26.812", "Si 1.939 5.802 26.813", "Si 5.825 1.916 26.813", "Si 3.882 1.950 28.161", "Si -0.003 5.835 28.162", "Si 3.882 5.821 28.161", "Si -0.003 1.936 28.161", "Si 0.005 0.000 29.520", "Si 3.891 3.885 29.520", "Si 3.876 0.000 29.507", "Si -0.009 3.886 29.508", "Si 1.943 0.000 30.871", "Si 5.829 3.885 30.871", "Si 5.824 0.000 30.859", "Si 1.938 3.885 30.859", "Si 1.941 1.946 32.217", "Si 5.827 5.831 32.217", "Si 1.941 5.825 32.217", "Si 5.827 1.940 32.217", "Si 3.884 1.944 33.569", "Si -0.001 5.829 33.568", "Si 3.884 5.827 33.568", "Si -0.002 1.942 33.569", "Si 0.000 0.000 34.921", "Si 3.885 3.886 34.921", "Si 3.883 0.000 34.919", "Si -0.002 3.886 34.919", "Si 1.942 0.000 36.273", "Si 5.828 3.885 36.273", "Si 5.827 0.000 36.271", "Si 1.941 3.885 36.271", "Si 1.942 1.943 37.624", "Si 5.827 5.829 37.623", "Si 1.942 5.828 37.623", "Si 5.827 1.942 37.623", "Si 3.885 1.943 38.975", "Si -0.001 5.828 38.975", "Si 3.885 5.828 38.975", "Si -0.001 1.943 38.975", "Si 0.000 0.000 40.326", "Si 3.885 3.885 40.327", "Si 3.885 0.000 40.327", "Si -0.001 3.886 40.327", "Si 1.942 0.000 41.678", "Si 5.828 3.886 41.678", "Si 5.828 0.000 41.678", "Si 1.943 3.886 41.678", "Si 1.943 1.943 43.030", "Si 5.828 5.828 43.030", "Si 1.943 5.829 43.030", "Si 5.828 1.943 43.030", "Si 3.886 1.943 44.381", "Si 0.000 5.828 44.381", "Si 3.886 5.829 44.381", "Si 0.000 1.943 44.382", "Si 0.000 0.000 45.732", "Si 3.886 3.886 45.732", "Si 3.886 0.000 45.734", "Si 0.001 3.886 45.734", "Si 1.942 0.001 47.084", "Si 5.828 3.886 47.084", "Si 5.830 0.001 47.085", "Si 1.945 3.886 47.086", "Si 1.944 1.942 48.437", "Si 5.829 5.828 48.436", "Si 1.944 5.830 48.436", "Si 5.829 1.944 48.436", "Si 3.887 1.941 49.788", "Si 0.001 5.826 49.788", "Si 3.887 5.831 49.788", "Si 0.001 1.946 49.788", "Si -0.001 0.001 51.133", "Si 3.885 3.886 51.133", "Si 3.890 0.000 51.146", "Si 0.004 3.886 51.146", "Si 1.938 0.000 52.485", "Si 5.823 3.886 52.485", "Si 5.837 0.000 52.498", "Si 1.952 3.886 52.497", "Si 1.946 1.936 53.843", "Si 5.832 5.821 53.844", "Si 1.946 5.836 53.843", "Si 5.831 1.950 53.844"], "doped": ["Si 3.880 1.922 0.705", "Si -0.005 5.808 0.705", "Si 3.880 5.861 0.705", "Si -0.005 1.976 0.705", "Ge -0.036 0.006 2.069", "Ge 3.849 3.892 2.069", "Si 3.906 0.006 2.083", "Si 0.020 3.892 2.084", "Ge 1.953 0.006 3.471", "Ge 5.839 3.892 3.471", "Si 5.804 0.006 3.484", "Si 1.919 3.892 3.484", "Si 1.935 1.965 4.849", "Si 5.821 5.851 4.850", "Si 1.935 5.818 4.849", "Si 5.821 1.933 4.850", "Si 3.877 1.928 6.194", "Si -0.008 5.814 6.194", "Si 3.877 5.855 6.194", "Si -0.008 1.970 6.194", "Ge -0.031 0.006 7.565", "Ge 3.853 3.892 7.564", "Si 3.897 0.006 7.568", "Si 0.012 3.892 7.567", "Ge 1.954 0.007 8.967", "Ge 5.840 3.892 8.965", "Si 5.800 0.007 8.968", "Si 1.914 3.892 8.968", "Si 1.933 1.968 10.340", "Si 5.819 5.853 10.338", "Si 1.933 5.816 10.340", "Si 5.819 1.931 10.338", "Si 3.877 1.930 11.684", "Si -0.011 5.815 11.684", "Si 3.877 5.855 11.684", "Si -0.011 1.970 11.684", "Ge -0.035 0.007 13.053", "Ge 3.854 3.893 13.056", "Si 3.897 0.007 13.055", "Si 0.009 3.892 13.057", "Ge 1.953 0.008 14.450", "Ge 5.839 3.893 14.460", "Si 5.798 0.008 14.460", "Si 1.913 3.893 14.457", "Si 1.932 1.966 15.825", "Si 5.818 5.855 15.833", "Si 1.932 5.820 15.825", "Si 5.818 1.931 15.833", "Si 3.871 1.929 17.172", "Si -0.006 5.818 17.174", "Si 3.870 5.859 17.172", "Si -0.006 1.969 17.174", "Ge -0.031 0.008 18.549", "Ge 3.842 3.894 18.537", "Si 3.894 0.008 18.548", "Si 0.016 3.894 18.542", "Ge 1.955 0.009 19.954", "Ge 5.836 3.895 19.921", "Si 5.797 0.009 19.949", "Si 1.911 3.894 19.956", "Si 1.935 1.969 21.330", "Si 5.815 5.849 21.307", "Si 1.935 5.819 21.330", "Si 5.815 1.940 21.307", "Si 3.885 1.943 22.665", "Si -0.020 5.799 22.655", "Si 3.885 5.846 22.665", "Si -0.021 1.991 22.655", "Ge -0.206 0.009 23.956", "Ge 3.866 3.894 24.046", "Si 4.031 0.009 23.978", "Si -0.005 3.895 24.040", "Se 1.988 0.008 25.491", "Ge 5.845 3.894 25.467", "Si 5.780 0.009 25.508", "Si 1.907 3.894 25.411", "Si 1.937 2.114 26.909", "Si 5.819 5.849 26.850", "Si 1.937 5.669 26.913", "Si 5.819 1.939 26.850", "Si 3.887 1.968 28.204", "Si -0.016 5.832 28.200", "Si 3.888 5.818 28.205", "Si -0.015 1.954 28.198", "Si 0.001 0.008 29.545", "Si 3.891 3.893 29.573", "Si 3.868 0.008 29.535", "Si -0.018 3.893 29.556", "Si 1.937 0.007 30.901", "Si 5.825 3.892 30.931", "Si 5.818 0.007 30.887", "Si 1.932 3.893 30.897", "Si 1.934 1.951 32.250", "Si 5.821 5.844 32.255", "Si 1.934 5.835 32.250", "Si 5.821 1.940 32.256", "Si 3.876 1.946 33.603", "Si -0.007 5.840 33.603", "Si 3.877 5.838 33.603", "Si -0.007 1.944 33.604", "Si -0.005 0.007 34.959", "Si 3.879 3.892 34.951", "Si 3.874 0.007 34.957", "Si -0.009 3.892 34.949", "Si 1.935 0.006 36.310", "Si 5.821 3.892 36.302", "Si 5.820 0.006 36.304", "Si 1.935 3.892 36.300", "Si 1.935 1.951 37.655", "Si 5.821 5.834 37.654", "Si 1.935 5.832 37.656", "Si 5.821 1.950 37.654", "Si 3.878 1.950 39.006", "Si -0.008 5.834 39.005", "Si 3.878 5.833 39.006", "Si -0.008 1.950 39.005", "Si -0.007 0.006 40.355", "Si 3.879 3.892 40.357", "Si 3.878 0.006 40.355", "Si -0.008 3.892 40.357", "Si 1.936 0.006 41.706", "Si 5.821 3.892 41.707", "Si 5.821 0.006 41.706", "Si 1.936 3.892 41.707", "Si 1.936 1.949 43.057", "Si 5.822 5.835 43.057", "Si 1.936 5.835 43.057", "Si 5.822 1.949 43.057", "Si 3.879 1.949 44.408", "Si -0.006 5.835 44.408", "Si 3.879 5.835 44.408", "Si -0.006 1.949 44.408", "Si -0.007 0.006 45.757", "Si 3.879 3.892 45.757", "Si 3.880 0.006 45.759", "Si -0.006 3.892 45.759", "Si 1.936 0.007 47.108", "Si 5.821 3.892 47.108", "Si 5.823 0.007 47.109", "Si 1.938 3.892 47.109", "Si 1.937 1.948 48.459", "Si 5.822 5.834 48.459", "Si 1.937 5.836 48.459", "Si 5.822 1.950 48.459", "Si 3.880 1.947 49.810", "Si -0.006 5.832 49.810", "Si 3.880 5.837 49.810", "Si -0.006 1.952 49.810", "Si -0.009 0.007 51.154", "Si 3.877 3.892 51.154", "Si 3.882 0.007 51.166", "Si -0.003 3.892 51.166", "Si 1.930 0.006 52.504", "Si 5.816 3.892 52.504", "Si 5.830 0.006 52.517", "Si 1.944 3.892 52.517", "Si 1.937 1.942 53.862", "Si 5.823 5.828 53.862", "Si 1.937 5.842 53.862", "Si 5.823 1.956 53.862"]}, "notes_on_the_results": {"warnings": ["A form of the main sites' sort that r²SCAN puts up to 0.2 eV lower was set aside, in which an atom beside Se bonds to one beside its copy in the next cell. Where such forms were tried in a wider cell of bulk-like Si, they didn't survive."]}, "run_times": ["r²SCAN relaxation in our DFT code, 28 runs (160 to 320 atoms): 93 to 376 s each on 16 vCPUs (AMD EPYC, Intel Xeon).", "search of the dopant's sites with the learned potential PET-MAD (160 atoms): 283 s on 16 vCPUs (Intel Xeon).", "r²SCAN single point in our DFT code, 29 runs (2 to 160 atoms): 8 to 470 s each on 16 vCPUs (AMD EPYC).", "HSE06 single point in our DFT code, 5 runs (160 atoms): 128 to 211 s each on 32 vCPUs (AMD EPYC).", "HSE06 single point in our DFT code, 7 runs (2 to 160 atoms): 9 to 176 s each on 16 vCPUs (AMD EPYC).", "HSE06 single point in our DFT code, 3 runs (160 atoms): 1,204 to 4,053 s each on 60 vCPUs (AMD EPYC, Intel Xeon).", "r²SCAN single point in our DFT code, 4 runs (320 atoms): 146 to 403 s each on 32 vCPUs (AMD EPYC).", "r²SCAN band edges of a bulk crystal in our DFT code, 4 runs (2 to 8 atoms): 5 to 10 s each on 16 vCPUs (AMD EPYC).", "HSE06 band edges of a bulk crystal in our DFT code, 2 runs (2 to 8 atoms): 11 to 12 s each on 16 vCPUs (AMD EPYC)."]}